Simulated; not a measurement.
{"property": "adsorption energy", "adsorbate": "OH", "adsorbate_name": "hydroxyl radical", "adsorbate_formula": "HO", "surface": "bare WC(0001), ending in W", "series": ["Adsorption of OHx on bare WC(0001), ending in W, changing the number of H", "Adsorption of the radicals CH3, NH2, OH and F on bare WC(0001), ending in W, changing the element", "Adsorption of OH on the bare close-packed faces of TiN, TaN and WC, changing the compound"], "definition": "The energy of the slab with one adsorbate, less those of the relaxed clean slab and the free adsorbate, so that a negative one means binding. It has no zero-point, thermal or spin–orbit term.", "method": "Plane-wave PAW DFT, with a dipole correction and Gaussian smearing of 0.2 eV, extrapolated to none. r²SCAN+rVV10 relaxed the slabs at a cutoff of 570 eV with a shifted 2×2 mesh, and their energies are single points with a Γ-centred 3×3 mesh. rev-vdW-DF2, vdW-DF2 and RPBE each relaxed the lowest structure and its references again, with no search of its own (so a looser form may be lower in it) and with the slab scaled to its own lattice, at 510 eV (570 for vdW-DF2). The free adsorbate is in a box, at Γ with 0.01 eV of smearing. The DFT code's cutoffs are the middle of a smooth edge, and its single points have its search for lower electronic states. The slab's runs have no spin, and that with the adsorbate was tested for a magnetic state.", "slab": "The slab was cut from the bulk crystal, with 7 atomic layers, and W outermost on both sides. The lowest 3 are held at the bulk's places. Its cell has 48 W and 36 C, and one adsorbate on one side, which is 1.14 per nm².", "search": "The learned potential PET-MAD with D3 and another learned potential proposed poses from 208 starts and 24 further moves. DFT took a few steps in 10 trials, and went on to relax 4. The search was for the whole molecule, and didn't look for its reactions, whose products may lie much lower. Starts were put in contact, so a barrier may lie between the gas and a structure here.", "known_errors": "Against 5 measured energies of small molecules on RuO₂, IrO₂ and TiN, r²SCAN+rVV10 failed our check. It missed them by 0.47 eV on average (41% of their mean), mostly binding too strongly. The other methods' errors in the energies were 31% in rev-vdW-DF2, 17% in vdW-DF2 and 36% in RPBE. Against the RPA on its own structures, on Cu, Ru, Mo and TiN, r²SCAN+rVV10 bound molecules more strongly by 0.42 eV on average (44%, in 38 cases), and atoms and radicals by 0.45 eV (12%, in 17). rev-vdW-DF2 did so by 21% and 13%. In 70 random cases, two searches that were at least as thorough as this one differed by over 0.05 eV in five (by up to 1.2 eV, or about 50%), and in a sixth only one of them found a minimum with the molecule whole. So a lower structure is missed in a few per cent or more. In 25 cases, 1.3 to 2 times the area moved the energy by 0.02 eV on average (1%), and 0.19 at most. On ten metallic faces two more held layers moved CO's and O's energies by 0.06 eV on average (2%), and by 0.13 at most.", "adsorption_energy_eV": {"r²SCAN+rVV10": -4.87, "rev-vdW-DF2": -4.82, "vdW-DF2": -4.32, "RPBE": -4.09}, "agreement": "The 4 functionals agree on the sign. They span 0.78 eV, or 16% of r²SCAN+rVV10's value.", "lower_product_from_another_start": {"about": "So in r²SCAN+rVV10 the whole adsorbate is at best metastable. The barrier to this wasn't calculated and may be high, and other products may lie lower.", "binding": "It is split into O (bonded to the surface's W) and H (bonded to the surface's W). Within the adsorbate 1 O–H bond opened.", "energy_from_the_same_zero_eV": {"r²SCAN+rVV10": -5.88, "rev-vdW-DF2": -5.85, "vdW-DF2": -5.3, "RPBE": -5.09}}, "in_r²SCAN+rVV10": {"geometry": {"about": "A bond here is a distance within 0.4 Å of the sum of two covalent radii, or 0.3 Å with H.", "binding": "Its O is bonded to 3 W of the surface, in a hollow with an atom of the next layer beneath it.", "bonds_to_the_surface": {"adsorbate O to surface W (which had 3 C among its neighbours)": {"ang": [2.17, 2.17, 2.17], "bond_index_ICOBI": [0.36, 0.36, 0.36]}}, "height_of_its_lowest_O_over_the_outermost_W_ang": 1.34, "its_most_changed_bonds_free_and_adsorbed_ang": {"O–H": [[0.973, 0.963]]}, "largest_move_in_the_slab_but_for_H_ang": {"W": 0.04}, "shortest_distance_to_its_periodic_images_ang": 10.07}, "parts_of_the_energy_eV": {"straining_the_slab": 0.08, "straining_the_adsorbate": 0.01, "joining_the_two_in_those_shapes": -4.96}, "rVV10's_term_within_the_whole_eV": -0.16, "bader_charges_e": {"net_on_the_adsorbate's_atoms": -0.65, "at_its_closest_bonds_before_and_after": {"adsorbate O": [-0.56, -1.29], "surface W (which had 3 C among its neighbours)": [0.72, 0.93]}}, "dipole_of_the_free_adsorbate_debye": 1.64, "work_function_clean_and_covered_eV": [5.17, 4.45], "d_band_centre_of_the_clean_site_from_the_fermi_level_eV": {"W": 0.42}, "moments_muB": {"free_adsorbate": 1.0, "clean_slab": 0.0, "slab_with_the_adsorbate": 0.0, "of_which_on_the_adsorbate_by_hirshfeld": 0.0}, "vibrations": {"about": "Harmonic and unscaled. The slab is fixed. Modes against the surface are rough, and those under 100 cm⁻¹ aren't listed.", "free_per_cm": [3716], "adsorbed_per_cm": [3795, 605, 603, 480, 343, 336], "change_of_zero_point_energy_on_adsorption_eV": 0.15}, "other_relaxed_structures": [{"binding": "Its O is bonded to 3 W of the surface, in a hollow with no atom of the next layer beneath it.", "closest_bonds": ["adsorbate O to surface W (which had 3 C among its neighbours), 2.21 Å", "adsorbate O to surface W (which had 3 C among its neighbours), 2.21 Å"], "energy_from_the_same_zero_eV": -4.23}], "structure": {"about": "In Å, from the slab's nearest atom, with z along the outward normal.", "cell_ang": [[10.071, 0.0, 0.0], [-5.035, 8.721, 0.0], [0.0, 0.0, 25.0]], "adsorbate": ["O 1.71 -0.01 1.33", "H 1.71 -0.01 2.29"], "nearest_atoms_of_the_slab": ["W 0.00 0.00 0.00", "W 2.57 -1.49 0.00", "W 2.57 1.48 0.00", "C 1.71 0.00 -1.36", "W 0.02 -2.94 -0.02", "W 0.02 2.94 -0.02", "W 5.11 0.00 -0.02", "C 1.71 -2.91 -1.37", "C -0.80 -1.46 -1.37", "C -0.80 1.45 -1.37"]}}, "as_the_other_functionals_relaxed_it": {"rev-vdW-DF2": {"lattice_longer_by_percent": 0.3, "bond_from_its_O_to_W_ang": 2.17}, "vdW-DF2": {"lattice_longer_by_percent": 2.4, "bond_from_its_O_to_W_ang": 2.23}, "RPBE": {"lattice_longer_by_percent": 0.9, "bond_from_its_O_to_W_ang": 2.2}}, "orbital_levels_from_the_vacuum_eV": {"about": "An empty level within 1.2 eV of the vacuum is left out.", "r²SCAN+rVV10": {"free_adsorbate": {"highest_filled": -7.69, "lowest_empty": -5.34}}}, "runs_below": "They are those on the slab with its adsorbate, and any that ran out of memory. The references' had like inputs, and are left out with their warnings. The first steps were stopped after six on purpose, which the DFT code can call a failure.", "run_times": ["relaxations with a learned potential, and not DFT (86 atoms): 6 s on one shared H100.", "search for poses with the learned potential PET-MAD-S 1.6.0 and D3 (86 atoms): 526 s on 16 vCPUs (AMD EPYC).", "r²SCAN+rVV10 first steps from several poses in the DFT code, 3 runs (86 atoms): 311 to 789 s each on 8 vCPUs (AMD EPYC, Intel Xeon).", "r²SCAN+rVV10 relaxation, 2 runs (86 atoms): 99 to 112 s each on 8 vCPUs (AMD EPYC).", "r²SCAN+rVV10 forces at displaced structures, for vibrations, in the DFT code (86 atoms): 476 s on 8 vCPUs (Intel Xeon).", "r²SCAN+rVV10 single point (86 atoms): 699 s on 16 vCPUs (AMD EPYC).", "r²SCAN+rVV10 single point, 2 runs (86 atoms): 210 to 296 s each on 8 vCPUs (AMD EPYC).", "rev-vdW-DF2 relaxation, 2 runs (86 atoms): 45 to 137 s each on 8 vCPUs (AMD EPYC, Intel Xeon).", "rev-vdW-DF2 single point, 2 runs (86 atoms): 51 to 94 s each on 8 vCPUs (AMD EPYC, Intel Xeon).", "vdW-DF2 relaxation, 2 runs (86 atoms): 73 to 204 s each on 8 vCPUs (AMD EPYC, Intel Xeon).", "vdW-DF2 single point, 2 runs (86 atoms): 70 to 197 s each on 8 vCPUs (AMD EPYC, Intel Xeon).", "RPBE relaxation, 2 runs (86 atoms): 47 to 52 s each on 8 vCPUs (AMD EPYC).", "RPBE single point, 2 runs (86 atoms): 50 to 53 s each on 8 vCPUs (AMD EPYC)."]}